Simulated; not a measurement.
{"formula": "V3MoGa2C2", "space_group": "P3m1", "property": "optical response and colour of a metal", "method": {"name": "r²SCAN", "program": "dft", "known_error": "In our tests on 21 metals, its reflectance near 633 nm missed the measured one by 4 percentage points in the median, but by 19 to 28 in copper, TiN and AuAl₂, and in an earlier test by 38 in VN."}, "notes": ["The spectrum is that of independent particles, without local fields or spin–orbit coupling. The free electrons' damping isn't calculated, but taken as 0.1 eV. The transitions between bands are smeared by 0.1 eV, and their lifetimes, which would smooth peaks and dips, are left out.", "A reflectance is a flat surface's at normal incidence, and the colour is that of its mirror reflection in daylight. They and ε are means over polarisations. The film is free-standing and has that mean ε, and the sunlight is AM1.5G. The sphere is far smaller than the wavelength, and a value for a range is a mean over photon energy. The dip is the lowest clear local minimum from 390 to 750 nm, and its place is only rough.", "These are the figures of the magnetic order that is given, and can change much with that order. The plasma energy and colour can be far off if the moments are false.", "The lowest plasmon is taken as the first energy at which ε₁ rises through zero with an ε₂ under 2, or under 5 if that zero is sharp. The strongest peak of energy loss can lie far higher. Over 8 eV ε₁ often grazes zero, so the plasmon can be many eV wide, and another zero could have counted. Its energy hasn't been tested against measurement."], "caution": "The crystal's structure or ground state is in some doubt; see the notes after the results.", "structure": {"cell": {"a": 2.955, "c": 12.846}, "sites": [["V", "1a", 0, 0, 0], ["V", "1a", 0, 0, 0.3232], ["V", "1b", "1/3", "2/3", 0.4919], ["Mo", "1b", "1/3", "2/3", 0.8211], ["Ga", "1a", 0, 0, 0.6533], ["Ga", "1b", "1/3", "2/3", 0.1614], ["C", "1c", "2/3", "1/3", 0.4075], ["C", "1c", "2/3", "1/3", 0.9174]], "relaxed_in": "r²SCAN", "starting_structure": "a calculated one from the Open Quantum Materials Database"}, "values": {"unscreened_plasma_energy_of_free_electrons_eV": 3.83, "least_unscreened_plasma_energy_over_polarisations_eV": 1.84, "polarisation_of_plasmon_and_onset": "across c", "lowest_plasmon_eV": 18.85, "interband_onset_eV": null, "reflectance_percent": {"450 nm": 51, "550 nm": 47, "633 nm": 48, "650 nm": 48}, "permittivity_at_633_nm": {"ε1": 7.7, "ε2": 20}, "dip_in_reflectance": {"wavelength_nm": 560, "reflectance_percent": 47}, "interband_ε2": {"0.5 eV": 43, "0.75 eV": 40, "1 eV": 27, "1.25 eV": 21, "1.5 eV": 17, "2 eV": 19, "3 eV": 18, "5 eV": 14}, "colour_CIELAB": {"L*": 75, "a*": 1, "b*": -3, "C*": 3}, "sunlight_absorbed_by_an_opaque_piece_percent": 47, "daylight_through_a_10_nm_film_percent": 23, "width_of_hyperbolic_range_eV": 0.0, "absorption_of_a_small_sphere_in_water_um2_per_um3": {"400 to 700 nm": 11, "700 to 1350 nm": 5.7}, "mean_interband_ε2_from_800_to_2500_nm": 29}, "ground_state": {"method": "r²SCAN", "program": "dft", "energy_above_hull_meV_per_atom": 25, "magnetic_order": "ferromagnetic", "kind_of_order_is_decided_in_this_method": false}, "notes_on_the_results": {"notes": ["The free electrons' plasma energy is 3.83 eV (4.5 across c and 1.8 along c). The plasmon is given for light polarised across c, where the crystal conducts best. That polarisation's ε₁ first rises through zero at 1.47 eV, but with an ε₂ of 16 that is too damped to count as a plasmon. The lowest zero that is sharp, or has little loss, is the plasmon at 18.85 eV.", "Up to 8 eV, the mean ε₂ of the transitions between bands has a local peak of 16 at 5.3 eV. For light polarised across c, the ε₂ of the transitions between bands is already over 1 at 0.3 eV, the lowest energy that is looked at, so no onset is given. A clear window, in which it stays under 1 just above the plasmon, is looked for only where the plasmon lies under 5 eV.", "At 633 nm, depending on the polarisation, it reflects 46% across c and 54% along c, a contrast of 8 points.", "The absorption of a small sphere of it in water has no strong, clear peak between 0.5 and 5 eV, but rises to 31 μm² per μm³ by 5 eV. The sphere's plasmon needs ε₁ near −3.5 and a small ε₂.", "From 0.3 eV, the lowest energy that is looked at, to 1.47 eV, ε₁ is negative for one polarisation and positive for another, and that is the widest of several such stretches. But to count as hyperbolic it has to be larger in size than ε₂ in both, and no such range is 0.05 eV wide. Within that stretch it comes nearest at 1.12 eV, where ε is −7.9 + 28i across c and 15 + 20i along c.", "The remaining notes are on the crystal's structure and ground state.", "The magnetic order is undecided, since the lowest states are too close to rank with confidence. DFT often gives a metal weak moments that the real one lacks, so this one's may not be real."]}, "run_times": {"this_property": ["r²SCAN single point with independent-particle optics (8 atoms, 972 k-points, 98 bands, k·p interpolation between the k-points, spin-polarised): 2.7 min on 4 vCPUs (AMD EPYC)."]}}